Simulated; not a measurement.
{"formula": "PbZrO4", "space_group": "I4_1/a", "property": "shifts of the vibrations at Γ with pressure", "method": {"name": "harmonic modes at Γ, from force constants by perturbation theory in r²SCAN, in cells with 2% less and more volume, with the shape and atoms relaxed", "program": "The DFT code, with our own scripts for the modes and their slopes", "known_error": "In our tests on 14 insulators without moments, half of 62 measured slopes, all under 10 cm⁻¹ per GPa, were met within 0.4, and nine in ten within 1.1."}, "notes": ["A Grüneisen parameter is −d ln ν/d ln V, and a slope is that times the frequency over the bulk modulus, both at zero pressure and 0 K.", "Under 50 cm⁻¹ neither a Grüneisen parameter nor a slope counts as a value, since a small error in the forces can change them much.", "In our tests, two codes' Grüneisen parameters differed by up to 0.15 for lines above 170 cm⁻¹, and mostly by up to 0.4 for those from 90 to 150, and none under 90 was compared. For a line near 90 cm⁻¹ that pressure softens fast, they were −5.9 and −4.4.", "Polar modes are taken at their transverse frequencies.", "Wavevectors q are in the reciprocal axes of the conventional cell.", "The vibrations are calculated without spin–orbit coupling, which can shift them with such heavy atoms.", "The remaining notes are on the crystal's structure and ground state.", "The gap in r²SCAN is typically 20 to 30% too narrow, by our tests."], "caution": "Some of these results are doubtful; see the notes after them.", "structure": {"origin_choice": 2, "cell": {"a": 5.209, "c": 10.763}, "sites": [["Pb", "4a", 0, 0.25, 0.125], ["Zr", "4b", 0, 0.25, 0.625], ["O", "16f", 0.2166, 0.0267, 0.7816]], "relaxed_in": "r²SCAN", "starting_structure": "a calculated one from the Open Quantum Materials Database"}, "values": {"highest_mode_slope_cm-1_per_GPa": 4.2, "highest_mode_gruneisen_parameter": 1.07, "least_gruneisen_parameter_of_modes_from_50_cm-1": -0.05, "modes": [{"frequency_cm-1": 13, "symmetry": "Au", "allowed_in": "infrared", "gruneisen_parameter": null, "slope_cm-1_per_GPa": null, "kinetic_energy_and_motion": "O 41%, Pb 33%, Zr 27%"}, {"frequency_cm-1": 47, "symmetry": "Eu", "allowed_in": "infrared", "gruneisen_parameter": null, "slope_cm-1_per_GPa": null, "kinetic_energy_and_motion": "O 86%"}, {"frequency_cm-1": 73, "symmetry": "Bg", "allowed_in": "Raman", "gruneisen_parameter": 3.4, "slope_cm-1_per_GPa": 1.5, "kinetic_energy_and_motion": "Pb 78%"}, {"frequency_cm-1": 111, "symmetry": "Eg", "allowed_in": "Raman", "gruneisen_parameter": 2.0, "slope_cm-1_per_GPa": 1.3, "kinetic_energy_and_motion": "Pb 81%, Zr 15%"}, {"frequency_cm-1": 182, "symmetry": "Ag", "allowed_in": "Raman", "gruneisen_parameter": 1.45, "slope_cm-1_per_GPa": 1.6, "kinetic_energy_and_motion": "O 100%"}, {"frequency_cm-1": 211, "symmetry": "Bu", "allowed_in": "neither Raman nor infrared", "gruneisen_parameter": 0.95, "slope_cm-1_per_GPa": 1.2, "kinetic_energy_and_motion": "O 100%"}, {"frequency_cm-1": 211, "symmetry": "Eg", "allowed_in": "Raman", "gruneisen_parameter": 1.25, "slope_cm-1_per_GPa": 1.6, "kinetic_energy_and_motion": "Zr 79%"}, {"frequency_cm-1": 216, "symmetry": "Eu", "allowed_in": "infrared", "gruneisen_parameter": 1.46, "slope_cm-1_per_GPa": 1.9, "kinetic_energy_and_motion": "Zr 66%, Pb 22%"}, {"frequency_cm-1": 234, "symmetry": "Au", "allowed_in": "infrared", "gruneisen_parameter": -0.05, "slope_cm-1_per_GPa": -0.1, "kinetic_energy_and_motion": "O 53%, Zr 42%"}, {"frequency_cm-1": 239, "symmetry": "Bg", "allowed_in": "Raman", "gruneisen_parameter": 1.72, "slope_cm-1_per_GPa": 2.4, "kinetic_energy_and_motion": "Zr 78%, O 15%"}, {"frequency_cm-1": 267, "symmetry": "Bg", "allowed_in": "Raman", "gruneisen_parameter": 1.23, "slope_cm-1_per_GPa": 1.9, "kinetic_energy_and_motion": "O 82%"}, {"frequency_cm-1": 294, "symmetry": "Ag", "allowed_in": "Raman", "gruneisen_parameter": 0.06, "slope_cm-1_per_GPa": 0.1, "kinetic_energy_and_motion": "O 100%; stretches Zr–O"}, {"frequency_cm-1": 310, "symmetry": "Eg", "allowed_in": "Raman", "gruneisen_parameter": 1.77, "slope_cm-1_per_GPa": 3.2, "kinetic_energy_and_motion": "O 93%"}, {"frequency_cm-1": 354, "symmetry": "Au", "allowed_in": "infrared", "gruneisen_parameter": 1.89, "slope_cm-1_per_GPa": 4.0, "kinetic_energy_and_motion": "O 89%; stretches Zr–O"}, {"frequency_cm-1": 394, "symmetry": "Eu", "allowed_in": "infrared", "gruneisen_parameter": 1.51, "slope_cm-1_per_GPa": 3.5, "kinetic_energy_and_motion": "O 91%; stretches Zr–O"}, {"frequency_cm-1": 434, "symmetry": "Eg", "allowed_in": "Raman", "gruneisen_parameter": 1.84, "slope_cm-1_per_GPa": 4.7, "kinetic_energy_and_motion": "O 97%; stretches Zr–O"}, {"frequency_cm-1": 511, "symmetry": "Bg", "allowed_in": "Raman", "gruneisen_parameter": 1.11, "slope_cm-1_per_GPa": 3.4, "kinetic_energy_and_motion": "O 95%; stretches Zr–O"}, {"frequency_cm-1": 518, "symmetry": "Eu", "allowed_in": "infrared", "gruneisen_parameter": 1.19, "slope_cm-1_per_GPa": 3.6, "kinetic_energy_and_motion": "O 93%; stretches Pb–O"}, {"frequency_cm-1": 570, "symmetry": "Au", "allowed_in": "infrared", "gruneisen_parameter": 1.36, "slope_cm-1_per_GPa": 4.6, "kinetic_energy_and_motion": "O 99%; stretches Pb–O and Zr–O"}, {"frequency_cm-1": 570, "symmetry": "Bu", "allowed_in": "neither Raman nor infrared", "gruneisen_parameter": 1.63, "slope_cm-1_per_GPa": 5.5, "kinetic_energy_and_motion": "O 100%"}, {"frequency_cm-1": 608, "symmetry": "Bg", "allowed_in": "Raman", "gruneisen_parameter": 1.22, "slope_cm-1_per_GPa": 4.4, "kinetic_energy_and_motion": "O 98%; stretches Pb–O"}, {"frequency_cm-1": 639, "symmetry": "Bu", "allowed_in": "neither Raman nor infrared", "gruneisen_parameter": 0.87, "slope_cm-1_per_GPa": 3.3, "kinetic_energy_and_motion": "O 100%; stretches Zr–O"}, {"frequency_cm-1": 653, "symmetry": "Ag", "allowed_in": "Raman", "gruneisen_parameter": 1.08, "slope_cm-1_per_GPa": 4.2, "kinetic_energy_and_motion": "O 100%; stretches Pb–O"}, {"frequency_cm-1": 659, "symmetry": "Eg", "allowed_in": "Raman", "gruneisen_parameter": 1.07, "slope_cm-1_per_GPa": 4.2, "kinetic_energy_and_motion": "O 98%; stretches Pb–O"}], "bulk_modulus_GPa": 169, "percent_change_of_axes_for_1_percent_of_volume": {"a": 0.26, "c": 0.48}}, "ground_state": {"method": "r²SCAN", "program": "dft", "energy_above_hull_meV_per_atom": 47, "magnetic_order": "none"}, "notes_on_the_results": {"notes": ["The lines at 13 and 47 cm⁻¹ move too unevenly on the two sides to have a single slope. Squeezing and stretching give Grüneisen parameters of 28.21 and −1.31 at 13 cm⁻¹; −3.80 and −7.73 at 47 cm⁻¹. Any other figure for such a line is the mean of the two sides', and counts as no value.", "The lowest frequency is too near zero to tell whether the crystal would distort, since for such a vibration a real one under 20 cm⁻¹ can't be told from an imaginary one.", "Its harmonic spectrum, by frozen waves, has a mode of 47i cm⁻¹ at the zone-boundary point q = (0, 0, 1), so the crystal may distort at 0 K, and all of this is for the undistorted structure."]}, "run_times": {"this_property": ["r²SCAN relaxation in a fixed cell, 5 runs (12 atoms, 245 k-points): from 7 s (1 step) to 9 s (4 steps) on 16 vCPUs (AMD EPYC), summing to 40 s.", "r²SCAN DFPT Γ-point phonons with their ground state, 2 runs (12 atoms, 5×5×5 k-mesh): 4 s each on one H100 GPU.", "r²SCAN DFPT Γ-point phonons with their ground state (12 atoms, 5×5×5 k-mesh): 15 s on 16 vCPUs (AMD EPYC).", "Together these used 15 vCPU-minutes and 7 s of an H100."]}}